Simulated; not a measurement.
{"formula": "SrMnPF", "space_group": "P4/nmm", "property": "lattice thermal conductivity", "of": {"temperature_K": 600}, "method": {"name": "the phonons' Boltzmann equation with three-phonon, four-phonon and isotope scattering but none by spins, and wave-like tunnelling between branches, on forces from r²SCAN", "program": "The DFT code, phono3py 4.13 and FourPhonon 1.3, with our own scripts for the force constants", "known_error": "In our test of r²SCAN near 300 K on 44 crystals that are bonded in three dimensions, it lay typically 13% above single crystals' measured values and 50% above polycrystals', and one in ten was off by a factor of 2. None of those was a metal or a magnet, or held hydrogen."}, "notes": ["The crystal is taken as perfectly ordered, and any mixing of its elements on one kind of site, as in a solid solution, would usually lower the conductivity, and greatly if their masses differ widely.", "The conductivity is a mean over directions, for the perfect lattice as it is at 0 K, whether or not that survives to this temperature.", "The force constants were fitted to the forces in 90 randomly displaced supercells, with Born charges found by perturbation theory with PBEsol+U, on the crystal as relaxed in that, with a U of 3.9 eV on Mn.", "The forces are those of the antiferromagnetic state that was calculated, at 0 K. Heat that the spins carry is left out, and so is their scattering of phonons. That scattering would lower the lattice's part, above all where the spins are disordered. In our test at 300 K, MnF₂, MnO and MnTe, and NiO and Fe₂O₃ with a U, came out at 0.7 to 1.4 times their measured conductivities, but Cr₂O₃ at 3.4 times.", "The strongest bonds set the cubic forces' share, which says little of a loosely held atom.", "The carriers' medians are weighted by the heat that each mode carries, and that of the free path needn't be the product of the other two. These medians follow whichever modes still carry the heat, so more scattering can raise them.", "Branches are counted from the lowest at each wavevector.", "The phonons' mesh has 1,183 wavevectors, and a listed mode's share of the heat is that of all its equivalent wavevectors together. The modes nearest Γ also stand for the longer waves that the mesh misses, so their shares, and those of the lowest frequencies, depend on the mesh.", "Tunnelling between branches is in the conductivity, and is left out of the shares of the heat and of the medians.", "The grains' walls are taken to scatter every phonon. The values by axis within one grain have the bulk crystal's tunnelling.", "The heat capacity and the diffusivity too are the vibrations' alone.", "Wavevectors q are in the reciprocal axes of the conventional cell.", "The remaining notes are on the crystal's structure and ground state.", "r²SCAN can choose the wrong magnetic order, or give one to a crystal that really has none."], "caution": "The crystal's structure or ground state is in some doubt; see the notes after the results.", "values": {"conductivity_W_per_m_K": 3.9, "conductivity_by_axis_W_per_m_K": {"a": 4.7, "b": 4.7, "c": 2.5}, "isotopically_pure_conductivity_W_per_m_K": 3.9, "conductivity_in_100_nm_grains_W_per_m_K": 2.9, "conductivity_by_axis_within_one_100_nm_grain_W_per_m_K": {"a": 3.6, "b": 3.6, "c": 1.6}, "frequency_below_which_heat_is_carried_in_100_nm_grains_cm-1": {"50%": 83, "90%": 173}, "percent_of_heat_by_the_lowest_three_branches_in_100_nm_grains": 58, "lattice_thermal_diffusivity_mm2_per_s": 1.8, "isochoric_heat_capacity_MJ_per_m3_K": 2.21, "heat_carriers": {"median_free_path_nm": 15, "median_speed_km_per_s": 2.6, "median_lifetime_ps": 5.1, "percent_of_heat_capacity_that_carries_half_the_heat": 1.5}, "frequency_below_which_heat_is_carried_cm-1": {"50%": 66, "90%": 153}, "percent_of_heat_by_frequency_cm-1": {"0 to 25": 13, "25 to 50": 27, "50 to 75": 17, "75 to 100": 15, "100 to 125": 12, "125 to 150": 5, "150 to 175": 4, "175 to 200": 2, "200 to 225": 0, "225 to 250": 1, "over 250": 4}, "percent_of_heat_by_branch": {"1": 24, "2": 18, "3": 26, "4": 4, "5": 7, "6": 4, "7 to 24": 18}, "modes_that_carry_the_most_heat": [{"branch": 3, "at": "q = (1/13, 0, 0)", "equivalent_wavevectors": 4, "frequency_cm-1": 35, "speed_km_per_s": 5.3, "lifetime_ps": 41, "percent_of_heat": 5.9}, {"branch": 3, "at": "q = (0, 0, 1/7)", "equivalent_wavevectors": 2, "frequency_cm-1": 24, "speed_km_per_s": 4.6, "lifetime_ps": 89, "percent_of_heat": 3.7}, {"branch": 1, "at": "q = (1/13, 0, 1/7)", "equivalent_wavevectors": 8, "frequency_cm-1": 23, "speed_km_per_s": 2.8, "lifetime_ps": 55, "percent_of_heat": 3.4}, {"branch": 1, "at": "q = (1/13, 0, 0)", "equivalent_wavevectors": 4, "frequency_cm-1": 19, "speed_km_per_s": 2.9, "lifetime_ps": 58, "percent_of_heat": 2.6}, {"branch": 3, "at": "q = (1/13, 0, 1/7)", "equivalent_wavevectors": 8, "frequency_cm-1": 43, "speed_km_per_s": 5.0, "lifetime_ps": 11, "percent_of_heat": 2.3}, {"branch": 2, "at": "q = (1/13, 1/13, 0)", "equivalent_wavevectors": 4, "frequency_cm-1": 31, "speed_km_per_s": 3.3, "lifetime_ps": 47, "percent_of_heat": 2.2}, {"branch": 3, "at": "q = (1/13, 1/13, 0)", "equivalent_wavevectors": 4, "frequency_cm-1": 45, "speed_km_per_s": 4.8, "lifetime_ps": 20, "percent_of_heat": 1.9}, {"branch": 2, "at": "q = (1/13, 1/13, 1/7)", "equivalent_wavevectors": 8, "frequency_cm-1": 35, "speed_km_per_s": 3.2, "lifetime_ps": 19, "percent_of_heat": 1.4}], "heat_capacity_weighted_anharmonic_linewidth_percent_of_frequency": 2.7, "cubic_forces_at_classical_thermal_displacements_percent_of_harmonic": 28, "four_phonon_percent_of_heat_carrying_phonons_scattering": 12, "tunnelling_percent_of_conductivity": 4}, "structure": {"origin_choice": 2, "cell": {"a": 4.038, "c": 8.968}, "sites": [["Sr", "2c", 0.25, 0.25, 0.3419], ["Mn", "2a", 0.75, 0.25, 0], ["P", "2c", 0.25, 0.25, 0.8455], ["F", "2b", 0.75, 0.25, 0.5]], "relaxed_in": "r²SCAN", "starting_structure": "a calculated one from the Materials Project"}, "ground_state": {"method": "r²SCAN", "program": "dft", "energy_above_hull_meV_per_atom": 0, "magnetic_order": "antiferromagnetic"}, "notes_on_the_results": {"notes": ["The conductivity would be 17% higher without four-phonon scattering, and 4% lower in the relaxation-time approximation.", "Our own correction for the longest sound waves, which phono3py's mesh samples poorly, gives 11% of the conductivity.", "Tunnelling isn't calculated again for the mean values without four-phonon scattering, with one isotope of each element and in grains, but is held at 0.17 W/(m K).", "By the fitted force constants, the lowest optical mode at Γ is 81 cm⁻¹, moving the atoms mostly perpendicular to c, with 40% of its kinetic energy on Mn, 37% on Sr and 15% on P; and the lowest mode of the waves that double the cell, at Z, is 51 cm⁻¹, moving the atoms mostly perpendicular to c, with 83% of its kinetic energy on Sr and 16% on F.", "A separate calculation of its harmonic spectrum, by frozen waves, found no imaginary mode at its own wavevectors.", "The remaining notes are on the crystal's structure and ground state.", "Without a U, the gap in r²SCAN of a compound with moments on an open d shell can be several times too narrow."]}, "run_times": {"this_property": ["Drawing of randomly displaced supercells: 1 s on 4 vCPUs (AMD EPYC).", "r²SCAN single point, 80 runs (spin-polarised): from 9 s (32 atoms, 2×2×2 k-mesh) to 44 s (40 atoms, 3×3×3 k-mesh) on 16 vCPUs (AMD EPYC), summing to 24 min.", "r²SCAN single point, 14 runs (24 atoms, 12 k-points, spin-polarised): 22 to 26 s each on 4 vCPUs (AMD EPYC), summing to 5.6 min.", "PBEsol+U single point, 2 runs (8 atoms, spin-polarised): 9 s (64 k-points) and 16 s (294 k-points) on 4 vCPUs (AMD EPYC).", "PBEsol+U relaxation (8 atoms, 64 k-points, spin-polarised, 7 steps): 14 s on 4 vCPUs (AMD EPYC).", "PBEsol+U single point with band energies, 2 runs (8 atoms, 294 k-points, spin-polarised): 14 s (bands at 6 k-points) and 24 s (bands at 64 k-points) on 4 vCPUs (AMD EPYC).", "PBEsol+U DFPT permittivity and Born charges with their ground state (8 atoms, 100 k-points, 864-point k-mesh for the field's response in a reduced basis, 1,568-point k-mesh for the sum of the electric susceptibility, spin-polarised): 2.9 min on 16 vCPUs (AMD EPYC).", "phono3py and FourPhonon, phonon Boltzmann transport with three-phonon scattering and randomly sampled four-phonon processes, after a fit of force constants to given forces (8 atoms, 1,183 three-phonon q-points): 2.4 min on 16 vCPUs (AMD EPYC).", "Together these used 8.2 vCPU-hours."]}}